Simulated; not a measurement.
{"material": "amorphous In₆₀Zn₂₅W₁₅ oxide", "family": "amorphous oxide semiconductors", "design": {"base": "In", "second": "Zn", "second_percent": 25, "third": "W", "third_percent": 15, "fourth": null, "fourth_percent": 0}, "nominal_atomic_percent": {"In": 23.08, "O": 61.54, "W": 5.77, "Zn": 9.62}, "method": "One cell of this glass, which learned potentials quenched from the melt and DFT then relaxed. One cell's values scatter about the glass's. Springs kept the hot anions from pairing. So fast a quench leaves more disorder than a real glass has, and the composition may really crystallise or unmix. VASP then calculated the cells in r²SCAN+rVV10 at one k-point, without spin. A cell counts as relaxed if no force is over 0.15 eV/Å. A learned potential proposes how the ions follow a strain or a field, and directions in which it slides are pinned. That can leave one cell's modulus a fifth too high. The moduli are Voigt's averages, an upper bound. Neighbours are counted within 1.32 times the cation's usual distance to its three nearest anions, and their means are over the cations. The mean bond length averages each kind of bond's median. The formation energy is from the elements' crystals and molecules, whose runs had their own cutoff and k-meshes, with no correction. The electrons' responses are plain r²SCAN's. The spectrum is of independent electrons on a finer mesh, with the empty bands raised by HSE06's shift. Tauc's line is fitted where α is 30,000 to 200,000 per cm, and no gap is given where it ends well below the cells' lowest transitions. The index is at 633 nm, from ε∞ in a finite field, with that spectrum's dispersion.", "check_against_measurements": {"summary": "Against measurements on dense films and bulk glasses of oxides and oxynitrides, this method's mean error, and its root-mean-square error in a change, were: density 1% low and 5% (45 cases); Young's modulus 18% low and 21% (29 cases); index 1% high and 3% (34 cases); dielectric constant κ 3% low and 37% (76 cases); Tauc gap 13% low and 23% (31 cases, and 1 with no value). Over amorphous materials of all sorts, they were 1% high and 2% for 50 bond lengths, and 1% high and 13% for 53 coordination numbers. No formation energy or thermal conductivity was compared.", "properties": {"density": {"bar": "met", "least_change_taken_as_resolved": "12%"}, "Young's modulus": {"bar": "missed, with an error in a change of 21% (23% among films), against a bar of 11% and 64% for predicting no change", "least_change_taken_as_resolved": "26%"}, "refractive index": {"bar": "missed, with an error in a change of 4.1% among films, against a bar of 3.5% and 19% for predicting no change", "least_change_taken_as_resolved": "7%"}, "dielectric constant κ": {"bar": "missed, with an error in a change of 37% (45% among films), against a bar of 15% and 90% for predicting no change", "least_change_taken_as_resolved": "57%"}, "mean bond length": {"bar": "missed, with an error in a change of 2.7% among films, against a bar of 2% and 22% for predicting no change", "least_change_taken_as_resolved": "4%"}, "mean coordination number": {"bar": "missed, with an error in a change of 13% (15% among films), against a bar of 10% and 69% for predicting no change", "least_change_taken_as_resolved": "17%"}}}, "atoms_in_the_cell": {"In": 24, "O": 64, "W": 6, "Zn": 10}, "density_g_per_cm3": 6.859, "youngs_modulus_gpa": 104.27, "mean_coordination": 5.4, "mean_bond_length_angstrom": 2.086, "formation_energy_ev_per_atom": -1.849, "bulk_modulus_gpa": 102.665, "shear_modulus_gpa": 39.178, "failures": [], "structure_from_the_learned_potential": {"cubic_cell_side_angstrom": 11.102, "positions_angstrom": {"In": [[9.423, 3.18, 10.635], [2.458, 9.249, 2.067], [10.723, 0.002, 5.458], [1.16, 3.745, 1.188], [10.821, 9.073, 3.225], [1.879, 1.668, 3.992], [5.25, 8.773, 4.316], [8.25, 8.174, 5.522], [6.869, 5.519, 10.75], [6.632, 8.973, 10.484], [0.852, 9.473, 8.61], [4.526, 0.552, 1.663], [7.854, 10.642, 2.414], [1.814, 4.892, 7.293], [4.33, 3.52, 9.984], [2.451, 6.261, 4.227], [3.642, 7.833, 7.597], [8.901, 0.056, 8.501], [2.633, 10.517, 6.026], [5.898, 10.229, 7.489], [10.064, 8.785, 0.099], [4.593, 2.257, 6.837], [0.702, 0.638, 0.35], [7.412, 3.733, 8.134]], "O": [[7.184, 9.635, 4.16], [1.497, 7.997, 3.443], [3.288, 3.335, 0.84], [6.394, 3.461, 11.001], [8.205, 9.523, 0.728], [8.796, 7.485, 10.001], [4.144, 0.205, 8.254], [8.965, 2.463, 1.443], [1.415, 10.697, 4.272], [6.015, 3.237, 3.246], [0.697, 7.981, 10.237], [6.096, 7.271, 0.362], [4.392, 9.381, 6.137], [10.269, 8.964, 5.257], [6.547, 0.839, 1.528], [3.593, 5.543, 10.471], [3.577, 6.163, 6.333], [2.355, 4.818, 2.579], [2.932, 7.628, 0.777], [9.055, 6.816, 4.148], [8.32, 4.464, 3.777], [9.694, 10.916, 3.336], [10.089, 7.463, 1.857], [0.273, 2.605, 10.722], [8.374, 2.016, 9.269], [7.894, 9.715, 6.906], [8.414, 6.435, 7.205], [0.842, 1.868, 2.145], [5.926, 3.845, 5.842], [10.427, 10.473, 9.793], [10.94, 5.519, 8.465], [3.746, 2.019, 2.989], [4.219, 9.997, 2.937], [1.846, 8.698, 6.837], [0.365, 9.858, 1.35], [7.003, 10.729, 9.333], [2.943, 1.494, 5.814], [4.823, 9.962, 10.98], [6.01, 0.814, 6.239], [6.31, 7.218, 5.634], [2.692, 10.945, 0.768], [3.913, 4.465, 4.299], [0.905, 0.052, 7.226], [4.316, 7.12, 3.487], [0.941, 5.483, 0.016], [10.396, 8.098, 7.839], [1.934, 0.675, 9.66], [5.734, 2.585, 8.543], [0.931, 5.888, 5.62], [6.138, 5.338, 8.731], [5.145, 5.044, 1.734], [2.91, 9.223, 9.323], [9.284, 0.903, 6.643], [10.726, 4.767, 2.512], [3.13, 3.325, 8.174], [2.213, 6.595, 8.631], [0.561, 3.219, 7.315], [4.547, 1.355, 10.628], [7.962, 1.697, 4.229], [8.371, 3.501, 6.29], [8.665, 4.853, 9.59], [8.213, 5.488, 1.35], [5.584, 8.333, 8.486], [10.97, 2.043, 4.663]], "W": [[9.597, 6.627, 8.559], [7.3, 3.322, 4.642], [3.578, 10.863, 9.94], [9.39, 5.922, 2.607], [4.058, 3.89, 2.547], [2.132, 6.632, 10.502]], "Zn": [[5.145, 5.654, 5.313], [0.402, 7.65, 6.045], [10.166, 2.813, 6.301], [6.5, 1.459, 10.045], [10.044, 1.857, 2.926], [4.667, 6.962, 1.568], [6.407, 6.811, 7.588], [7.687, 0.206, 5.549], [1.569, 1.828, 8.057], [7.063, 2.755, 1.588]]}}, "structure_relaxed_by_dft": {"cubic_cell_side_angstrom": 11.026, "positions_angstrom": {"In": [[9.391, 3.191, 10.55], [2.284, 9.255, 2.28], [10.71, 11.003, 5.349], [1.204, 3.694, 1.128], [10.46, 8.779, 3.18], [1.93, 1.689, 3.94], [5.248, 8.711, 4.289], [8.217, 8.142, 5.478], [6.765, 5.517, 10.674], [6.633, 8.883, 10.404], [0.875, 9.455, 8.562], [4.501, 0.463, 1.642], [7.815, 10.691, 2.376], [1.774, 4.861, 7.29], [4.318, 3.56, 9.89], [2.351, 6.148, 4.198], [3.639, 7.752, 7.572], [8.844, 0.072, 8.396], [2.689, 10.485, 6.023], [5.868, 10.172, 7.45], [9.961, 8.715, 0.047], [4.565, 2.286, 6.78], [0.635, 0.576, 0.357], [7.363, 3.687, 8.116]], "O": [[7.136, 9.669, 4.128], [1.302, 7.862, 3.513], [3.326, 3.322, 0.818], [6.321, 3.445, 10.901], [8.151, 9.421, 0.808], [8.597, 7.49, 9.874], [4.033, 0.102, 8.172], [8.922, 2.32, 1.383], [1.564, 10.618, 4.187], [6.029, 3.27, 3.222], [0.687, 7.96, 10.154], [6.083, 7.245, 0.463], [4.402, 9.29, 6.105], [10.217, 8.921, 5.297], [6.494, 0.886, 1.402], [3.669, 5.625, 10.479], [3.522, 6.101, 6.282], [2.343, 4.761, 2.545], [2.824, 7.645, 0.914], [9.008, 7.172, 3.752], [8.212, 4.757, 3.895], [9.631, 10.814, 3.365], [10.082, 7.102, 1.503], [0.306, 2.567, 10.595], [8.353, 2.023, 9.19], [7.845, 9.652, 6.886], [8.381, 6.385, 7.064], [0.871, 1.835, 2.102], [5.884, 3.884, 5.799], [10.321, 10.431, 9.753], [10.859, 5.501, 8.426], [3.809, 1.966, 2.946], [4.193, 9.874, 2.929], [1.874, 8.663, 6.819], [0.249, 9.731, 1.426], [6.968, 10.669, 9.295], [2.944, 1.539, 5.77], [4.832, 9.881, 10.969], [5.971, 0.832, 6.175], [6.308, 7.173, 5.541], [2.623, 10.812, 0.788], [3.831, 4.339, 4.296], [0.9, 0.07, 7.14], [4.245, 7.033, 3.551], [0.988, 5.46, 0.01], [10.32, 8.078, 7.829], [1.84, 0.512, 9.579], [5.696, 2.525, 8.486], [0.85, 5.805, 5.613], [6.05, 5.283, 8.66], [5.146, 5.057, 1.766], [2.946, 9.025, 9.353], [9.241, 0.889, 6.533], [10.619, 4.593, 2.54], [3.09, 3.308, 8.156], [2.23, 6.518, 8.598], [0.524, 3.197, 7.351], [4.436, 1.32, 10.503], [7.997, 1.83, 4.153], [8.329, 3.493, 6.274], [8.598, 4.873, 9.525], [8.165, 5.15, 1.271], [5.593, 8.248, 8.447], [10.965, 2.039, 4.625]], "W": [[9.5, 6.592, 8.479], [7.285, 3.421, 4.649], [3.551, 10.732, 9.922], [9.309, 5.782, 2.481], [4.078, 3.848, 2.529], [2.151, 6.669, 10.474]], "Zn": [[5.053, 5.682, 5.157], [0.469, 7.625, 5.985], [10.121, 2.751, 6.271], [6.467, 1.432, 10.055], [10.016, 1.874, 2.914], [4.571, 6.968, 1.591], [6.374, 6.737, 7.485], [7.647, 0.249, 5.448], [1.533, 1.808, 8.084], [7.048, 2.805, 1.572]]}}, "run_times": ["melt and quench on the learned potential PET-MAD-S 1.6 (with VASP's single points, to correct its pressure), 6 runs (104 atoms): 2,797 to 9,125 s each on 16 vCPUs (AMD EPYC, Intel Xeon).", "r²SCAN+rVV10 relaxation in VASP, 6 runs (104 atoms): 4,156 to 9,521 s each on 16 vCPUs (AMD EPYC).", "r²SCAN response to a field in VASP, 4 runs (104 atoms): 1,507 to 8,267 s each on 16 vCPUs (AMD EPYC, Intel Xeon).", "r²SCAN+rVV10 force constants in VASP, 4 runs (104 atoms): 1,945 to 4,488 s each on 16 vCPUs (AMD EPYC).", "r²SCAN+rVV10 elastic constants in VASP, 6 runs (104 atoms): 3,036 to 4,346 s each on 16 vCPUs (AMD EPYC, Intel Xeon).", "HSE06 levels in VASP, 4 runs (104 atoms): 308 to 473 s each on 16 vCPUs (AMD EPYC, Intel Xeon).", "r²SCAN optical spectrum in VASP, 4 runs (104 atoms): 1,588 to 2,968 s each on 16 vCPUs (AMD EPYC)."]}